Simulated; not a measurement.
{"film": "amorphous In–Ga–Zn oxide (In:Ga:Zn = 2:1:2)", "defect": "one added H", "method": "Plane-wave PAW DFT in VASP 6.6.1, with the potentials In_d, Ga_d_GW, Zn, O and H, at 450 eV, in a periodic amorphous cell of about 72 metal atoms, made self-consistent at the one k-point (¼, ¼, ¼). Each run begins with a rough one in PBEsol, which in a charged cell gives a BRMIX warning, as it starts from neutral atoms. Every run is a single point at a structure that r²SCAN relaxed in our DFT code, in a cell that a learned potential had quenched. A defect's structure is a minimum from a search about one site. It needn't be the lowest there, nor its charge the stable one. The cell has one defect for about 100 O, and a uniform background cancels any charge. Its O are matched to the perfect film's by the least movement, which also names any vacant site, and a distance from the defect is from the nearest of that site and its H. r²SCAN and LAK are meta-GGAs, and HSE06 is a screened hybrid. A shift is a core electron's binding energy, as XPS sees it, less its element's mean in the perfect cell. An initial-state shift has no hole, and is that of the depth of r²SCAN's 1s level, for the metals too. A shift with the hole comes from the cost in total energy of taking an electron from one atom's O 1s, In 3d, Ga 2p or Zn 2p shell and out of the cell, while the valence electrons relax, without spin, and the atoms and the other core electrons are held. That cost less the 1s level's depth is set against its mean over eight O, or two atoms of that metal, drawn at random from the perfect cell, and the difference is added to the initial-state shift. A defect's cell is aligned with the perfect one on the levels of the half of the atoms that lie furthest from the defect. The atoms described are any hydroxyl's O, the nearest metal to any H on metal and, where electrons are trapped, the nearby metal or pair of metals whose spheres gain most s electrons in r²SCAN. Beside an H, those must also match the metals that hold the electrons in our DFT code. If that leaves no O or no metal, the most changed one is added, which is that within 4 Å whose 1s level the defect moves most, up or down. In, Ga and Zn count as bonded to O within 2.65, 2.35 and 2.5 Å, and to H within 2.45, 2.2 and 2.25, and H to O within 1.3.", "film's_making": "The film is modelled by 7 cubic, periodic and stoichiometric cells of 161 atoms, with no surface and no hydrogen of their own. A learned potential cooled each from a melt, at 10 K/ps from 1,900 to 700 K, at no pressure. 1 more of this film's cells was dropped for beginning to crystallise. r²SCAN relaxed the cells to zero pressure, though a cube keeps a shear stress of about 1 GPa, and aged them: it put a vacancy (neutral, and +2) or a proton at each O, or a hydride beside each metal atom, relaxed, undid that and relaxed again, and kept any form that was over 0.04 eV lower with no O–O or metal–metal bond. A wider search can still find lower ones. A sputtered or ALD film isn't made so, and its structure may differ.", "known_errors": "An initial-state shift can have the wrong sign beside a defect: in our first 450 or so defects, r²SCAN's hole added 0.4 to 1.0 eV at a hydroxyl, and took 0.3 to 1.0 eV from a metal with trapped electrons, 0.2 ± 0.1 from a hydride's metal and 0.1 ± 0.2 from an O beside a vacancy. Beside a charged defect that was alone, with no free carriers, the shifts would be roughly 0.2 eV higher for each positive charge and lower for each negative one, which can be 100% of them, and that isn't added. The few drawn atoms leave the zero of the shifts with a hole unsure by about 0.04 eV, or 8% of a shift of 0.5 eV. In five defects' cells, a cutoff of 600 eV or four k-points moved r²SCAN's shifts by at most 0.01 eV, or 2% of their mean size. Between gases, such shifts were within about 5% of those of PySCF with all electrons, though each metal had only two or three gases. No larger cell was tried, and no second code has repeated a film.", "lab_check": "Against hydroxyls' measured O 1s shifts in eight crystalline hydroxides and oxyhydroxides, r²SCAN's were 14% (0.16 eV) off on average, mostly too small, which passes our bar of 25%. LAK's and HSE06's were 12% off. In amorphous InGaZnO₄, ZnGa₂O₄ and ZnAl₂O₄, seven separations of O 1s from a metal's line, less the same in that metal's own oxide, were 92% (0.23 eV) off in r²SCAN, which misses that bar, though the sources themselves scatter by 0.1 to 0.3 eV. The shifts of metal–metal bonds in GaSe and InSe had the right sign and were 33% too small, but are too few for a test. No shift at a vacancy or a hydride was checked.", "series": "XPS shifts: added H atoms in amorphous In–Ga–Zn oxide (In:Ga:Zn = 2:1:2)", "cell": {"name": "cell 5, site 157", "atoms_with_no_defect": "In28 Ga14 Zn28 O91", "side_Å": 12.76, "film's_density_g/cm³": 6.03}, "charge": "−1", "hydrogen_is": "a hydroxyl", "atoms_within_4_Å_of_the_defect_or_described_below,_by_their_numbers_in_this_cell,_xyz_in_Å": "H 161: 0.00 0.00 0.00; O 142: 0.44 -0.70 -0.54; O 106: -0.48 1.49 0.90; Zn 65: 1.80 -1.38 0.63; In 1: -0.85 2.05 -1.24; Zn 51: -0.57 -1.90 -1.73; O 97: -2.30 0.51 -1.33; O 107: 0.91 -1.45 2.37; Zn 47: -1.54 0.97 2.41; In 12: -0.96 -2.13 1.95; O 146: 0.47 1.34 -2.70; O 157: -2.44 -0.63 1.75; O 103: -1.43 -2.74 -0.03; Ga 36: 0.85 2.77 1.24; Ga 32: -3.14 -0.12 0.17; O 155: 3.31 -0.31 0.97; O 110: 2.61 2.29 0.70; In 16: 2.15 -0.86 -2.70; O 120: 0.51 3.55 -0.52; Zn 62: 3.61 1.02 -0.42; Zn 58: 2.97 1.09 2.32; O 73: -1.55 -1.36 -3.34", "about_this_form": ["A wider search in r²SCAN has since found a lower form at this site and charge.", "In r²SCAN this form's highest filled level lies over the conduction edge or within 0.3 eV of it, so in a larger cell the band may take its electrons.", "Its H is bonded as at charge +1, and metals nearby trap the two further electrons. Except in Ga-rich films with no In, such forms nearly always lie over their site's form at +1 in HSE06, even with the Fermi level at the conduction edge.", "The film doesn't go back once this defect is undone, so its changes include a lasting rearrangement."], "atoms": [{"line": "O 1s of atom 142", "is": "a hydroxyl's O", "neighbours_(and_how_many_O_each_metal_has)": "Zn at 1.93 Å (4 O), Zn at 1.96 Å (4 O); H at 0.985 Å", "from_the_defect_Å": 0.99, "in_the_perfect_film": "Zn at 1.89 Å (4 O), Zn at 1.90 Å (4 O), In at 2.05 Å (5 O)", "moved_from_there_Å": 1.13, "initial-state_shift_in_r²SCAN_eV": 0.32, "of_which_the_change_from_the_perfect_film_eV": 0.58, "shift_with_the_hole_eV": {"r²SCAN": 0.85, "LAK": 0.96, "HSE06": 0.79}}, {"line": "In 3d of atom 16", "is": "a metal with a share of the trapped electrons", "neighbours": "O at 2.18 and 2.19 Å; nearest metal Zn at 3.06 Å", "from_the_defect_Å": 3.56, "in_the_perfect_film": "O at 2.05, 2.09, 2.09, 2.35 and 2.36 Å; nearest metal Zn at 3.09 Å", "moved_from_there_Å": 0.4, "s_electrons_gained_in_r²SCAN": 0.31, "initial-state_shift_in_r²SCAN_eV": 0.26, "of_which_the_change_from_the_perfect_film_eV": -0.33, "shift_with_the_hole_eV": {"r²SCAN": -0.54, "LAK": -0.52, "HSE06": -0.67}}], "other_atoms_within_4_Å": {"columns": "the atom (and its neighbours), its distance from the defect in Å, its initial-state shift in r²SCAN, and the change in that from the perfect film, in eV", "rows": ["O 106 (InGaZn) 1.80 -0.03 0.18", "Zn 65 (4 O) 2.36 -0.40 -0.01", "In 1 (5 O) 2.54 0.15 0.18", "Zn 51 (4 O) 2.63 0.47 0.29", "O 97 (In2Ga) 2.71 0.01 0.03", "O 107 (In2Zn) 2.92 -0.78 -0.14", "Zn 47 (4 O) 3.02 0.00 0.12", "In 12 (5 O) 3.04 -0.17 0.05", "O 146 (InGaZn) 3.05 -0.16 0.09", "O 157 (InGaZn) 3.07 0.22 0.02", "O 103 (In2GaZn) 3.09 0.47 -0.20", "Ga 36 (5 O) 3.15 -0.09 0.10", "Ga 32 (4 O) 3.15 0.10 0.04", "O 155 (InZn3) 3.46 -0.34 0.08", "O 110 (GaZn3) 3.54 -0.37 -0.01", "O 120 (In2GaZn) 3.63 -0.59 0.05", "Zn 62 (4 O) 3.78 -0.05 0.10", "Zn 58 (4 O) 3.92 0.27 0.07", "O 73 (InZn3) 3.92 0.42 0.00"]}, "initial-state_shifts_in_r²SCAN_of_the_cell's_90_O_other_than_a_hydroxyl's": {"mean_change_from_the_perfect_film_of_the_10_within_4_Å_eV": 0.01, "greatest_eV": {"here": 0.86, "at_the_same_sites_in_the_perfect_film": 1.16}, "number_over_+0.8_eV": {"here": 2, "at_the_same_sites_in_the_perfect_film": 4}}, "rough_addition_to_the_shifts_beside_the_defect_if_it_were_alone,_with_no_background_or_free_carriers,_as_a_point_charge_in_the_film's_calculated_static_permittivity_eV": -0.2, "mean_seconds_for_one_hole_on_16_vCPUs,_with_the_last_two_starting_from_r²SCAN's_orbitals": {"the start in PBEsol": 260, "r²SCAN": 404, "LAK": 573, "HSE06": 2542}, "run_times": ["r²SCAN ground state, with core levels and field gradients, in VASP, 2 runs (161 to 162 atoms): 564 to 786 s each on 16 vCPUs (AMD EPYC).", "single points with a core hole in r²SCAN, then LAK, then HSE06, in VASP, 2 runs (162 atoms): 3,362 to 4,199 s each on 16 vCPUs (AMD EPYC).", "LAK ground state, with core levels and field gradients, in VASP (162 atoms): 987 s on 16 vCPUs (Intel Xeon).", "HSE06 ground state, with core levels and field gradients, in VASP (162 atoms): 3,778 s on 16 vCPUs (AMD EPYC)."]}